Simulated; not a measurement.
{"step": "COOH* → CO* + OH*", "face": "RuAl(110)", "about": "Part of a network of reactions for the thermal atomic layer deposition of RuAl on itself. The slab was cut from the crystal at rev-vdW-DF2's lattice (a = 2.993 Å), and is 6.3 Å thick, with its lowest 50% of atoms held and Al and Ru outermost. In rev-vdW-DF2 its surface energy is 42% above that of the lowest face that was tried, (100), at chemical potentials midway between those of the film's equilibria with its two neighbouring solids. In rev-vdW-DF2's tests of this slab with Cl, CO and an adatom, a finer k-mesh than the energies' moved an energy of adsorption by up to 0.007 eV (0.4%), a wider cell (where the site was the same) by 0.01 eV (0.6%), and more held layers by 0.05 eV (2.7%), where the percentages are of those energies' mean size. The clean slab has no moment in rev-vdW-DF2, but r²SCAN+rVV10 has a magnetic state that is 1 meV an atom lower, which isn't used.", "method": "Plane-wave PAW DFT in our DFT code. rev-vdW-DF2 made the structures and vibrations, from starts that learned potentials proposed, and r²SCAN+rVV10, optB88-vdW and RPBE are single points on those structures. optB88-vdW is close kin to rev-vdW-DF2, so their agreement shows little, and RPBE has no dispersion, so it binds large fragments too weakly. A star marks what is adsorbed. Each fragment is alone in its cell on a clean face, where a film that grows is crowded and rough. Energies are electronic, with no zero-point energy unless they say so. The slab is Al32Ru32, with its lowest 32 atoms held, in a cell of 1.01 nm² by 22.5 Å, with a dipole correction. Its k-mesh is 2×2 shifted for structures and 3×3 for energies, which are extrapolated from a Gaussian smearing of 0.2 eV. Each energy had a search for lower electronic states. rev-vdW-DF2's also tested for a magnet, and the other methods have spin only where it found one. Wavenumbers are with the slab held still, so by the reduced mass the stretch of a bond to one of its atoms is too low, by up to about half where that atom is much the lighter. Reactants and products are each at their lowest found, and apart, from runs that aren't among those timed here. Atoms count as bonded within 1.22 times the sum of their covalent radii plus 0.1 Å, and hollows of different stacking aren't told apart.", "search": "The learned potential PET-MAD began 18 scans and 40 guesses with the bonds half made, and refined the lowest, which it also tried at 24 other places. Another learned potential climbed from 32 copies of the lowest tops. DFT tried 4 of the lowest paths, and a lower one may exist. Moves between sites and conformers are taken to be faster than the step. One calculator jumped between all these structures, which is the likely cause of any warning on its trajectory's energy.", "known_errors": ["Against 15 barriers of small molecules on Ru, Rh, Ir and NiAl, derived from measurements (three are those of functionals that match molecular beams, one of them RPBE), the mean absolute error was 0.41 eV (46% of the mean size) in rev-vdW-DF2, 0.50 (55%) in r²SCAN+rVV10, 0.35 (39%) in optB88-vdW and 0.16 (18%) in RPBE. On average rev-vdW-DF2 put the 7 from the gas 0.56 eV (77%) too low, the 5 splittings on the surface 0.29 eV (31%) too low and the 3 recombinations 0.28 eV (22%) too high. In rev-vdW-DF2, 29 differences between them of over 0.2 eV (0.87 on average) were 58% off, and 86% had the right sign. So rev-vdW-DF2 missed our pass mark (0.2 eV and 25%, with differences under 50% off and 85% right in sign). RPBE met it. Trends between faces are barely tested. No measured case had a halogen, a precursor or a large ligand, or was on Mo or a silicide.", "A random 162 steps were searched again on PET-MAD alone, about three times as hard and from another seed. In rev-vdW-DF2 its top was over 0.1 eV lower (about 14% of a typical barrier) in 24, and that much higher in 11. Only 10 of the lower ones were converged saddles that lead to the products, and those were at most 0.5 eV lower.", "As a test of the program alone, VASP made r²SCAN+rVV10 single points on the same structures for 1099 steps of smaller fragments without spin. Its barriers differed from our DFT code's by a mean 0.004 eV (0.6% of their mean size), and by at most 0.03."], "outcome": "The top is a saddle that was converged on DFT's forces, with a negative curvature along its mode. DFT relaxations from its two sides gave the structures before and after it. Those could stop at 0.05 eV/Å, so either may be a shelf and no true minimum. The saddle's mode hardly changes the reacting C–O distance, so it's mainly another motion, such as a turn, a slide or an approach to the slab.", "top_above_the_reactants_eV": {"rev-vdW-DF2": 0.41, "r²SCAN+rVV10": 0.43, "optB88-vdW": 0.43, "RPBE": 0.51, "range": "0.10 eV, 22% of their mean size (0.02 eV without RPBE)"}, "reaction_energy_eV": {"rev-vdW-DF2": -1.27, "r²SCAN+rVV10": -1.31, "optB88-vdW": -1.35, "RPBE": -1.23, "range": "0.12 eV, 9% of their mean size (0.08 eV without RPBE)", "signs": "agree"}, "rates": {"about": "By transition-state theory, at kT/h over the highest in free energy of the top and the two sides, with no tunnelling, diffusion or count of equivalent paths. Where two fragments meet, a constant is per site, and is to be multiplied by both coverages. The adsorbate's atoms vibrate harmonically on a rigid slab, with imaginary modes and those under 50 cm⁻¹ raised to that, which understates the entropy of what is loosely bound.", "°C": [200, 300, 400], "forward": {"rev-vdW-DF2_zero_point_change_to_the_top_eV": -0.05, "rev-vdW-DF2_prefactor_over_the_top_at_300_°C_per_s": "2.8e+12", "log10_rate_constant_per_s": {"rev-vdW-DF2": [8.5, 9.2, 9.7], "r²SCAN+rVV10": [8.4, 9.1, 9.6], "optB88-vdW": [8.4, 9.1, 9.6], "RPBE": [7.5, 8.4, 9.0], "range": [1.0, 0.8, 0.7], "range_without_RPBE": [0.1, 0.1, 0.1]}}, "backward": {"rev-vdW-DF2_zero_point_change_to_the_top_eV": 0.03, "rev-vdW-DF2_prefactor_over_the_top_at_300_°C_per_s": "3.4e+11", "log10_rate_constant_per_s": {"rev-vdW-DF2": [-6.7, -3.5, -1.3], "r²SCAN+rVV10": [-7.1, -3.9, -1.7], "optB88-vdW": [-7.6, -4.3, -2.0], "RPBE": [-7.2, -4.0, -1.7], "range": [0.9, 0.8, 0.7], "range_without_RPBE": [0.9, 0.8, 0.7]}}}, "in_rev-vdW-DF2": {"apart": {"COOH*": "O to 1 Ru; C to 1 Ru", "CO*": "C to 1 Ru", "OH*": "O to 2 Al"}, "along_the_path": {"before": {"eV_against_the_top_on_the_structures_mesh": -0.32, "parting_C2–O3_Å": 1.35, "bonded": "O to 1 Ru; C to 1 Ru"}, "top": {"eV_against_the_top_on_the_structures_mesh": 0.0, "parting_C2–O3_Å": 1.43, "bonded": "O to 1 Ru; C to 1 Al and 2 Ru; O to 1 Al"}, "after": {"eV_against_the_top_on_the_structures_mesh": -1.63, "parting_C2–O3_Å": 3.17, "bonded": "C to 1 Al and 2 Ru; O to 1 Al and 2 Ru"}}, "at_the_top": {"bonds_to_the_slab_Å": {"O1–Ru(s)": [2.22], "C2–Ru(s)": [2.04, 2.3], "C2–Al(s)": [2.44], "O3–Al(s)": [2.35]}, "own_bonds_Å": {"O1–C2": 1.27, "C2–O3": 1.43, "O3–H4": 0.99}, "bader_charge_e": -0.78, "bader_charges_e": {"O1": -1.1, "C2": 0.86, "O3": -1.09, "H4": 0.56}, "work_function_eV": {"clean": 4.91, "with_it": 4.8}, "d_band_centre_of_the_bonded_atoms_when_clean_eV": -0.83, "largest_move_of_a_slab_atom_Å": 0.11, "wavenumbers_cm-1": "83i 91 188 221 299 395 579 607 832 1153 1364 3466", "structure_Å": "O1 0.00 0.00 2.13; C2 -0.03 1.16 1.60; O3 -0.92 2.07 2.25; H4 -1.38 1.56 2.96; Ru(s) -0.66 -0.41 0.05; Al(s) -1.62 2.08 0.00; Ru(s) 1.05 1.99 0.08"}}, "run_times": ["a search for a fragment's poses with the learned potential PET-MAD (68 atoms): 362 s on 16 vCPUs (AMD EPYC).", "a search for a step's saddles with the learned potential PET-MAD (68 atoms): 1,086 s on 16 vCPUs (Intel Xeon).", "rev-vdW-DF2 search for a saddle and its ends in our DFT code, with the learned potential PET-MAD choosing the steps, 2 runs (68 atoms): 623 to 1,246 s each on 16 vCPUs (Intel Xeon).", "rev-vdW-DF2 relaxation of a slab in our DFT code (64 atoms): 22 s on 16 vCPUs (AMD EPYC).", "rev-vdW-DF2 single point on a slab in our DFT code, with a search for lower electronic states, 3 runs (64 to 68 atoms): 40 to 566 s each on 16 vCPUs (Intel Xeon).", "r²SCAN+rVV10 single point on a slab in our DFT code, with a search for lower electronic states, 2 runs (64 to 68 atoms): 60 to 127 s each on 16 vCPUs (AMD EPYC, Intel Xeon).", "optB88-vdW single point on a slab in our DFT code, with a search for lower electronic states, 2 runs (64 to 68 atoms): 61 to 63 s each on 16 vCPUs (Intel Xeon).", "RPBE single point on a slab in our DFT code, with a search for lower electronic states, 2 runs (64 to 68 atoms): 22 to 26 s each on 16 vCPUs (AMD EPYC, Intel Xeon).", "searches for saddles and their ends with a learned potential, and not DFT (68 atoms): 23 s on one shared H100.", "rev-vdW-DF2 force constants of an adsorbate by finite differences in our DFT code (68 atoms): 206 s on 16 vCPUs (AMD EPYC)."]}